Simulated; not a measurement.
{"formula": "NiIrCu2", "space_group": "C2/m", "property": "orbital make-up of the electronic states", "method": {"name": "r²SCAN, with Löwdin's projections of the states", "program": "our DFT code", "known_error": "In our tests on 61 crystals, our DFT code and VASP agreed within 0.05 eV on a centre and 1 point on a share nine times in ten, but another choice of orbitals often changes a share by 10 to 60% of itself, and typically moves a centre by 0.1 eV, or by 0.3 for an early metal's d and 0.7 for a metal's p."}, "notes": ["Our DFT code projects the states on free atoms' orbitals, made orthogonal by Löwdin's method, and our own script averages over energy, so counts and shares are approximate.", "A shell's centre is the mean energy of the middle 80% of its filled states, over all its element's atoms, and its marks are the means around their 10% and 90% points. Its count includes its share of the bonds, so a formally empty shell has one too.", "Energies are from the Fermi level, and states are counted down to −12 eV. A shell may have gaps between its marks, so its centre is a mean and needn't be a level. Weight in a distant band can pull a mark far out, and the centre too.", "Densities of states are of both spins, and are converged to about 5%, except beside narrow peaks and in dips. Those at the Fermi level are averaged over about 0.1 eV, so beside a steep edge they take in its tail.", "The rest of the states lies in shells that aren't named, such as most elements' outer s, or in no orbital, as between the atoms. Most metals' empty p shells aren't projected on, so their neighbours' counts and shares take in part of that weight.", "These states are calculated without spin–orbit coupling, which would split Ir 5d."], "structure": {"cell": {"a": 8.603, "b": 2.564, "c": 4.439, "beta": 100.91}, "sites": [["Ni", "2a", 0, 0, 0], ["Ir", "2d", 0, 0.5, 0.5], ["Cu", "4i", 0.2523, 0, 0.7569]], "relaxed_in": "r²SCAN", "starting_structure": "a calculated one from the Alexandria database"}, "values": {"filled_shells": {"Ni 3d": {"electrons_per_atom": 8.9, "centre_eV": -1.66, "lower_mark_eV": -3.9, "upper_mark_eV": -0.4}, "Ir 5d": {"electrons_per_atom": 8.1, "centre_eV": -3.35, "lower_mark_eV": -5.8, "upper_mark_eV": -0.5}, "Cu 3d": {"electrons_per_atom": 9.7, "centre_eV": -2.79, "lower_mark_eV": -4.5, "upper_mark_eV": -1.2}}, "states_at_the_fermi_level_per_eV_per_atom": 0.76, "mean_states_per_eV_per_atom_in_ranges_from_the_fermi_level": {"−1.5 to 0 eV": 1.62, "−0.3 to 0 eV": 1.35, "0 to 0.3 eV": 0.64, "0 to 1.5 eV": 0.48}, "shares_at_the_fermi_level_percent": {"Ir 5d": 42, "Ni 3d": 35, "Cu 3d": 15, "the rest": 8}, "states_at_the_fermi_level_per_eV_per_atom_of_its_element": {"Ni 3d": 1.05, "Ir 5d": 1.27, "Cu 3d": 0.23}}, "ground_state": {"method": "r²SCAN", "program": "our DFT code", "energy_above_hull_meV_per_atom": 70, "magnetic_order": "none"}, "notes_on_the_results": {"notes": ["Within 1.5 eV of the Fermi level the density of states, per eV and atom and averaged over about 0.1 eV, is highest (2.02) at −1.40 eV. Within 1.5 eV of the Fermi level it is lowest (0.32) at the upper end of that range."]}, "run_times": {"this_property": ["Our DFT code, r²SCAN single point with density of states (4 atoms, 1,568 k-points, 10,935-point k-mesh for the density of states): 37 s on 16 vCPUs (AMD EPYC)."]}}